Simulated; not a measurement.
{"formula": "NiMnTaO6", "space_group": "P4_2nm", "property": "electric field gradients and quadrupole couplings", "method": {"name": "r²SCAN+U (U = 2.4 eV on Ni and 1.7 eV on Mn)", "program": "our DFT code", "known_error": "In our tests on 74 crystals, none a known magnet or with a U, 83 quadrupole couplings lay typically 10% from the measured ones, but small ones can be far off, and in four salts with nearly degenerate d orbitals Fe's Mössbauer splittings were mostly 1.6 to 3 times too large."}, "notes": ["The gradients are for atoms at rest. Vzz is the tensor's principal value of largest size. A coupling is the size of eQVzz/h, for the isotope's tabulated quadrupole moment Q (Stone, IAEA, INDC(NDS)-0833, 2021). A site's number counts its element's sites in the structure's order.", "Spin–orbit coupling is left out, which can move the gradients at and beside Ta. In our tests it moved some heavy elements' by next to nothing, and Bi's in Bi₂Se₃ by over half.", "The gradient at Ni is less sure than the known error says. In our repeats of gradients over 0.3 × 10²¹ V/m² that passed our other checks, our DFT code's and VASP's sizes differed by over a quarter at 17 of 48 sites of Ni and 12 of 44 of Ir, against 4% of all others.", "The gradients are those of the magnetic state, whose order, uneven filling of the orbitals or slight distortion can give a site a gradient or an asymmetry that the structure's symmetry forbids. Where it makes a site's atoms differ, the largest is given. An NQR line leaves out the hyperfine field of that order, which would split it.", "The remaining notes are on the crystal's structure and ground state.", "r²SCAN+U can choose the wrong magnetic order, or give one to a crystal that really has none."], "caution": "Some of these results are doubtful; see the notes after them.", "structure": {"cell": {"a": 4.574, "c": 8.8}, "sites": [["Ni", "2a", 0, 0, 0], ["Mn", "2a", 0, 0, 0.334], ["Ta", "2a", 0, 0, 0.6673], ["O", "4c", 0.1908, 0.1908, 0.4942], ["O", "4c", 0.1894, 0.1894, 0.1677], ["O", "4c", 0.2038, 0.2038, 0.8325]], "relaxed_in": "r²SCAN+U (U = 2.4 eV on Ni and 1.7 eV on Mn)", "starting_structure": "a calculated one from the Alexandria database"}, "values": {"sites": {"Ni": {"Vzz_1e21_V_per_m2": -6.35, "asymmetry": 0.1, "isotope": "61Ni", "quadrupole_coupling_size_MHz": 24.9, "highest_NQR_line_MHz": 12.5}, "Mn": {"Vzz_1e21_V_per_m2": 1.91, "asymmetry": 0.85, "Vzz_axis": "at right angles to c (towards a neighbouring O)", "isotope": "55Mn", "quadrupole_coupling_size_MHz": 15.2, "highest_NQR_line_MHz": 4.13}, "Ta": {"Vzz_1e21_V_per_m2": -20.2, "asymmetry": 0.02, "isotope": "181Ta", "quadrupole_coupling_size_MHz": 1550, "highest_NQR_line_MHz": 332}, "O1": {"Vzz_1e21_V_per_m2": 8.65, "asymmetry": 0.62, "isotope": "17O", "quadrupole_coupling_size_MHz": 5.35, "highest_NQR_line_MHz": 1.51}, "O2": {"Vzz_1e21_V_per_m2": -9.54, "asymmetry": 0.53, "isotope": "17O", "quadrupole_coupling_size_MHz": 5.91, "highest_NQR_line_MHz": 1.69}, "O3": {"Vzz_1e21_V_per_m2": 9.31, "asymmetry": 0.76, "isotope": "17O", "quadrupole_coupling_size_MHz": 5.76, "highest_NQR_line_MHz": 1.58}}}, "ground_state": {"method": "r²SCAN+U", "program": "our DFT code", "energy_above_hull_meV_per_atom": 92, "magnetic_order": "ferromagnetic", "kind_of_order_is_decided_in_this_method": false}, "notes_on_the_results": {"notes": ["By Löwdin's projections, Mn's d orbitals hold 4.93 electrons, and dxy + dx²−y² − (dxz + dyz)/2 − dz² is +0.02, with z along the axis of Vzz. These counts move charge from anions to cations, so they compare only between sites with like neighbours, and to about 0.03 electron. A positive imbalance makes Vzz more positive, but uneven p orbitals, which aren't counted, often outweigh it.", "At Ni, Ta, O1, O2 and O3, a coarser mesh of k-points may change the gradient by up to a quarter, or by 0.04 × 10²¹ V/m² where it is small.", "Where the asymmetry is near 1, Vzz's sign and axis say little.", "The remaining notes are on the crystal's structure and ground state.", "The magnetic order is undecided, since the lowest states are too close to rank with confidence.", "The gap depends on the order: in r²SCAN+U and on the same k-points, another state, with opposed spins and no net moment, has a gap of 0.51 eV.", "The electrons with a U may settle in several states, and this is the lowest that a search found in this cell.", "The crystal comes out as a metal with its U, which suits insulators: a U favours moments, and an order of charges or orbitals that would open a gap can be missed."]}, "run_times": {"this_property": ["Our DFT code, r²SCAN+U single point with electric field gradients, 2 runs (18 atoms, spin-polarised): 44 s (980 k-points) and 56 s (486 k-points) on 16 vCPUs.", "Our DFT code, r²SCAN+U single point (18 atoms, 512 k-points, spin-polarised): 51 s on 16 vCPUs (AMD EPYC).", "Together these used 40 vCPU-minutes."]}}